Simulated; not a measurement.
{"material": "amorphous Hf₆₈Y₃₂ oxide", "family": "amorphous high-κ oxides", "design": {"base": "Hf", "second": "Y", "second_percent": 32, "third": null, "third_percent": 0, "fourth": null, "fourth_percent": 0, "nitrogen": 0}, "nominal_atomic_percent": {"Hf": 23.94, "O": 64.79, "Y": 11.27}, "method": "The learned potential PET-MAD-S 1.6 cooled 6 melts of about 100 atoms (starting temperature 4300 to 4500 K) at 99 to 290 K/ps, with its pressure corrected to DFT's, to 45% of their starting temperature, and then to 300 K in a few ps. r²SCAN+rVV10 then relaxed each glass's atoms and volume at 0 K. Springs kept the hot anions from pairing. So fast a quench leaves more disorder than a real glass has, and the composition may really crystallise or unmix. VASP then calculated the cells in r²SCAN+rVV10 at one k-point, without spin. A cell counts as relaxed if no force is over 0.15 eV/Å. A learned potential proposes how the ions follow a strain or a field, and directions in which it slides are pinned. That can leave one cell's modulus a fifth too high. The moduli are Voigt's averages, an upper bound. Neighbours are counted within 1.32 times the cation's usual distance to its three nearest anions, and their means are over the cations. The mean bond length averages each kind of bond's median. The formation energy is from the elements' crystals and molecules, whose runs had their own cutoff and k-meshes, with no correction. The electrons' responses are plain r²SCAN's. The spectrum is of independent electrons on a finer mesh, with the empty bands raised by HSE06's shift. Tauc's line is fitted where α is 30,000 to 200,000 per cm, and no gap is given where it ends well below the cells' lowest transitions. The index is at 633 nm, from ε∞ in a finite field, with that spectrum's dispersion.", "check_against_measurements": {"summary": "Against measurements on dense films and bulk glasses of oxides and oxynitrides, this method's mean error, and its root-mean-square error in a change, were: density 1% low and 5% (45 cases); Young's modulus 18% low and 21% (29 cases); index 1% high and 3% (34 cases); dielectric constant κ 3% low and 37% (76 cases); Tauc gap 13% low and 23% (31 cases, and 1 with no value). Over amorphous materials of all sorts, they were 1% high and 2% for 50 bond lengths, and 1% high and 13% for 53 coordination numbers. No formation energy or thermal conductivity was compared.", "properties": {"density": {"bar": "met", "least_change_taken_as_resolved": "12%"}, "Young's modulus": {"bar": "missed, with an error in a change of 21% (23% among films), against a bar of 11% and 64% for predicting no change", "least_change_taken_as_resolved": "26%"}, "refractive index": {"bar": "missed, with an error in a change of 4.1% among films, against a bar of 3.5% and 19% for predicting no change", "least_change_taken_as_resolved": "7%"}, "dielectric constant κ": {"bar": "missed, with an error in a change of 37% (45% among films), against a bar of 15% and 90% for predicting no change", "least_change_taken_as_resolved": "57%"}, "Tauc gap": {"bar": "missed, with an error in a change of 23%, against a bar of 9% and 39% for predicting no change", "least_change_taken_as_resolved": "26%"}, "mean bond length": {"bar": "missed, with an error in a change of 2.7% among films, against a bar of 2% and 22% for predicting no change", "least_change_taken_as_resolved": "4%"}, "mean coordination number": {"bar": "missed, with an error in a change of 13% (15% among films), against a bar of 10% and 69% for predicting no change", "least_change_taken_as_resolved": "17%"}}}, "density_g_per_cm3": {"mean": 8.214, "standard_error": 0.092, "cells": 6}, "youngs_modulus_gpa": {"mean": 144.478, "standard_error": 4.075, "cells": 6}, "refractive_index": {"mean": 2.055, "standard_error": 0.006, "cells": 4}, "static_dielectric_constant": {"mean": 18.398, "standard_error": 0.413, "cells": 4}, "tauc_gap_ev": {"mean": 5.432, "standard_error": 0.032, "cells": 4}, "mean_coordination": {"mean": 6.538, "standard_error": 0.081, "cells": 6}, "mean_bond_length_angstrom": {"mean": 2.18, "standard_error": 0.004, "cells": 6}, "formation_energy_ev_per_atom": {"mean": -3.79, "standard_error": 0.008, "cells": 6}, "reuss_lower_bound_on_youngs_modulus_gpa": 136.739, "neighbours": {"Hf": {"O": {"number": 6.354, "median_distance_angstrom": 2.107}}, "O": {"Hf": {"number": 2.346, "median_distance_angstrom": 2.107}, "Y": {"number": 1.208, "median_distance_angstrom": 2.321}}, "Y": {"O": {"number": 6.926, "median_distance_angstrom": 2.321}}}, "spectrum": {"note": "Near and below the gap it includes the defect states that so fast a quench leaves.", "photon_energy_ev": [4.4, 4.9, 5.4, 5.9, 6.4, 6.9, 7.4, 7.9, 8.4], "epsilon_2": [0.0, 0.002, 0.049, 0.284, 0.985, 2.23, 3.666, 4.77, 5.326]}, "notes_on_the_results": {"remarks": ["4 of the 6 melts showed Bragg peaks at first, and ended amorphous only when cooled again, faster.", "HSE06's highest filled and lowest empty levels at Γ, which may be a defect's, lie 5.04, 4.95, 5.20, 4.89 eV apart in the cells. It puts the six levels on each side of the gap 1.08 eV further apart, on average, than r²SCAN does.", "Tauc's line is fitted to the cells' mean r²SCAN spectrum of independent electrons, raised by that much, where α is 30,000 to 200,000 cm⁻¹. α first reaches 10,000 cm⁻¹ at 5.60 eV and 100,000 cm⁻¹ at 6.30 eV.", "The cells' own indices are 2.048, 2.041, 2.064, 2.065, and those cells' mean density is 8.137 g/cm³."]}, "run_times": ["melt and quench on the learned potential PET-MAD-S 1.6 (with VASP's single points, to correct its pressure), 5 runs (97 to 102 atoms): 4,033 to 11,276 s each on 4 vCPUs (AMD EPYC, Intel Xeon).", "r²SCAN+rVV10 relaxation in VASP, 6 runs (97 to 102 atoms): 285 to 1,017 s each on 16 vCPUs (AMD EPYC, Intel Xeon).", "r²SCAN response to a field in VASP, 4 runs (97 to 102 atoms): 1,213 to 3,642 s each on 16 vCPUs (AMD EPYC, Intel Xeon).", "r²SCAN+rVV10 force constants in VASP, 4 runs (97 to 102 atoms): 476 to 817 s each on 16 vCPUs (AMD EPYC, Intel Xeon).", "r²SCAN+rVV10 elastic constants in VASP, 6 runs (97 to 102 atoms): 798 to 1,555 s each on 16 vCPUs (AMD EPYC, Intel Xeon).", "HSE06 levels in VASP, 4 runs (97 to 102 atoms): 231 to 325 s each on 16 vCPUs (AMD EPYC).", "r²SCAN optical spectrum in VASP, 4 runs (97 to 102 atoms): 488 to 1,230 s each on 16 vCPUs (AMD EPYC, Intel Xeon).", "melt and quench on the learned potential PET-MAD-S 1.6 (97 atoms): 5,212 s on 4 vCPUs (Intel Xeon)."]}